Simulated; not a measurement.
{"formula": "MgV2O5", "space_group": "Cmcm", "property": "Raman spectrum", "method": {"name": "harmonic modes at Γ, from force constants by displacements in r²SCAN+U, and Raman tensors by perturbation theory in PBEsol, with Placzek's formula for a powder's areas at 532 nm and 300 K, off resonance", "program": "The DFT code, with our own scripts for the modes, their symmetries and their areas", "known_error": "In our tests on 11 magnets with a gap, ten of them with a U, half of 62 measured Raman lines were met within 1.2%, and nine in ten within 3.8%."}, "notes": ["Those differ slightly, which adds to the error of any difference between the runs, and can by itself fail a check.", "Strongest means of largest area. Widths aren't calculated, and a narrow line may stand taller.", "At third order the DFT code takes a magnet only in a GGA without a U, whose gap is usually far too narrow, and the response may then be several times too large. So the lines' areas, the permittivity and any longitudinal frequency are unsettled, and nothing that rests on them counts as a value.", "Only a few kinds of bond are examined in naming a mode's motion, so it may also stretch others.", "The magnetic order has less symmetry than the atoms, and the modes are averaged over its domains, so any splitting that it causes is left out.", "Scattering by magnons is left out.", "The remaining notes are on the crystal's structure and ground state.", "r²SCAN+U can choose the wrong magnetic order, or give one to a crystal that really has none.", "A U can give moments to a compound with one d electron that really has none, as it does the metal SrVO₃, and VO₂, whose ions really pair."], "caution": "Some of these results are doubtful; see the notes after them.", "values": {"lines_allowed_by_symmetry": 24, "strongest_line_cm-1": null, "strongest_line_percent_of_area": null, "strongest_line_efficiency_1e-9_per_cm_per_sr": null, "total_efficiency_1e-9_per_cm_per_sr": null, "lines": [{"frequency_cm-1": 99, "symmetry": "Ag", "area_percent_of_strongest": null, "kinetic_energy_and_motion": "V 47%, O 37%, Mg 16%"}, {"frequency_cm-1": 129, "symmetry": "B2g", "area_percent_of_strongest": null, "kinetic_energy_and_motion": "O 90%"}, {"frequency_cm-1": 139, "symmetry": "B1g", "area_percent_of_strongest": null, "kinetic_energy_and_motion": "O 68%, V 20%"}, {"frequency_cm-1": 149, "symmetry": "B3g", "area_percent_of_strongest": null, "kinetic_energy_and_motion": "O 56%, V 36%"}, {"frequency_cm-1": 214, "symmetry": "B3g", "area_percent_of_strongest": null, "kinetic_energy_and_motion": "O 42%, Mg 35%, V 23%"}, {"frequency_cm-1": 228, "symmetry": "B1g", "area_percent_of_strongest": null, "kinetic_energy_and_motion": "O 52%, Mg 44%"}, {"frequency_cm-1": 282, "symmetry": "Ag", "area_percent_of_strongest": null, "kinetic_energy_and_motion": "O 58%, Mg 41%"}, {"frequency_cm-1": 301, "symmetry": "B2g", "area_percent_of_strongest": null, "kinetic_energy_and_motion": "V 81%, O 19%"}, {"frequency_cm-1": 313, "symmetry": "B1g", "area_percent_of_strongest": null, "kinetic_energy_and_motion": "V 64%, Mg 22%"}, {"frequency_cm-1": 318, "symmetry": "B3g", "area_percent_of_strongest": null, "kinetic_energy_and_motion": "V 50%, Mg 30%, O 20%"}, {"frequency_cm-1": 335, "symmetry": "Ag", "area_percent_of_strongest": null, "kinetic_energy_and_motion": "O 73%, V 27%"}, {"frequency_cm-1": 341, "symmetry": "B3g", "area_percent_of_strongest": null, "kinetic_energy_and_motion": "O 57%, V 27%, Mg 16%"}, {"frequency_cm-1": 374, "symmetry": "B3g", "area_percent_of_strongest": null, "kinetic_energy_and_motion": "O 73%, V 24%"}, {"frequency_cm-1": 389, "symmetry": "Ag", "area_percent_of_strongest": null, "kinetic_energy_and_motion": "V 41%, O 41%, Mg 19%"}, {"frequency_cm-1": 422, "symmetry": "Ag", "area_percent_of_strongest": null, "kinetic_energy_and_motion": "O 55%, V 23%, Mg 22%"}, {"frequency_cm-1": 479, "symmetry": "Ag", "area_percent_of_strongest": null, "kinetic_energy_and_motion": "O 65%, V 35%"}, {"frequency_cm-1": 526, "symmetry": "B1g", "area_percent_of_strongest": null, "kinetic_energy_and_motion": "O 74%, Mg 23%"}, {"frequency_cm-1": 526, "symmetry": "B3g", "area_percent_of_strongest": null, "kinetic_energy_and_motion": "O 97%"}, {"frequency_cm-1": 537, "symmetry": "Ag", "area_percent_of_strongest": null, "kinetic_energy_and_motion": "O 95%"}, {"frequency_cm-1": 616, "symmetry": "B2g", "area_percent_of_strongest": null, "kinetic_energy_and_motion": "O 91%"}, {"frequency_cm-1": 623, "symmetry": "B1g", "area_percent_of_strongest": null, "kinetic_energy_and_motion": "O 92%"}, {"frequency_cm-1": 678, "symmetry": "B3g", "area_percent_of_strongest": null, "kinetic_energy_and_motion": "O 77%, V 16%"}, {"frequency_cm-1": 996, "symmetry": "B3g", "area_percent_of_strongest": null, "kinetic_energy_and_motion": "O 77%, V 23%; stretches V–O"}, {"frequency_cm-1": 1023, "symmetry": "Ag", "area_percent_of_strongest": null, "kinetic_energy_and_motion": "O 76%, V 24%; stretches V–O"}], "optical_modes_by_where_symmetry_allows_them": {"Raman": "8Ag + 5B1g + 3B2g + 8B3g", "infrared": "7B1u + 7B2u + 4B3u", "neither Raman nor infrared": "3Au"}, "mean_electronic_permittivity_in_PBEsol": null}, "structure": {"cell": {"a": 3.673, "b": 9.99, "c": 11.019}, "sites": [["Mg", "4c", 0, 0.1114, 0.25], ["V", "8f", 0, 0.1998, 0.5971], ["O", "4c", 0, 0.6982, 0.25], ["O", "8f", 0, 0.0408, 0.6273], ["O", "8f", 0, 0.2363, 0.078]], "relaxed_in": "r²SCAN+U (U = 1 eV on V)", "starting_structure": "a calculated one from the Materials Project"}, "ground_state": {"method": "r²SCAN+U", "program": "dft", "energy_above_hull_meV_per_atom": 20, "magnetic_order": "antiferromagnetic"}, "notes_on_the_results": {"notes": ["By the unsettled areas, the line of largest area, at 1023 cm⁻¹ and of symmetry Ag, has an efficiency of 2331 × 10⁻⁹ per cm and steradian, and 29% of the area of all the lines. Together, they have 8164 × 10⁻⁹ per cm and steradian.", "The line at 479 cm⁻¹ is 66% as strong as the strongest, so the calculation's error could make them change places.", "In the vibration at 1023 cm⁻¹, with the largest move of an atom taken as 0.1 Å, the first-order changes of length include +0.13 Å for V–O (1.62 Å long), −0.09 to 0.00 Å for Mg–O (2.03 to 2.27 Å long, and changing most at 2.04) and −0.03 to +0.02 Å for V–V (2.99 to 3.37 Å long, and changing most at 2.99).", "The Raman tensors hadn't quite settled with the k-points and the real-space grids. The DFT code bounds their error by 17% of the largest entry, and a strength goes as their square.", "With a least direct gap of only 0.84 eV in PBEsol, the Raman strengths are rough, and in our test a gap of 1.2 eV gave ZnO the wrong strongest line. They grow fast as a gap narrows, so any error in the gap shows in them, and a laser of 2.33 eV that is near the real gap, or above it, gives other strengths, by resonance.", "A separate calculation of its harmonic spectrum, by frozen waves, found no imaginary mode at its own wavevectors."]}, "run_times": {"this_property": ["r²SCAN+U finite-difference Γ-point phonons with their ground state (32 atoms, 40 k-points, spin-polarised): 4.1 min on one H100 GPU.", "PBEsol single point (32 atoms, 24 k-points, spin-polarised): 16 s on 4 vCPUs (AMD EPYC).", "PBEsol DFPT Raman tensors and χ⁽²⁾ with their ground state (32 atoms, 30 k-points, 48-point k-mesh for the field's response in a reduced basis, spin-polarised): 27 min on 16 vCPUs (AMD EPYC).", "PBEsol single point (32 atoms, 24 k-points, spin-polarised): 1.7 min on 4 vCPUs (Intel Xeon).", "PBEsol single point (32 atoms, 96 k-points, spin-polarised): 36 s on 16 vCPUs (AMD EPYC).", "PBEsol single point with band energies, 2 runs (32 atoms, 96 k-points, spin-polarised): 43 s (bands at 33 k-points) and 77 s (bands at 125 k-points) on 16 vCPUs (AMD EPYC).", "Together these used 8.0 vCPU-hours and 4.1 min of an H100."]}}